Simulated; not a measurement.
{"formula": "TlNiNpS3", "space_group": "P2_1/m", "property": "band gap", "method": {"name": "HSE06, without phonons or spin–orbit coupling", "program": "dft", "known_error": "In our tests HSE06 left no gap in two magnets that are measured to have one of about 1 eV or more."}, "notes": ["The calculation keeps the crystal's symmetry, so it could miss a gap that needs orbitals or charges to order, or atoms to pair.", "The remaining notes are on the crystal's structure and ground state.", "A partly filled 5f shell has several states in r²SCAN, and a calculation can end in one that is up to 0.1 eV per atom above the lowest, with another gap and another ranking of the magnetic orders.", "The ground state's moments on neptunium are the spins alone, without the orbital moments that spin–orbit coupling brings. The real moments on neptunium, and their order, may be quite different, or they may vanish.", "r²SCAN puts the filled 5f levels of neptunium too high and the empty ones too low, which can close a gap.", "Without a U, r²SCAN can turn an insulating sulfide or selenide with moments into a metal, as r²SCAN did GaV₄S₈ in our tests, though most such metals had no gap in HSE06 either.", "r²SCAN can give a metal moments that are too large, or that the real one lacks, and can choose the wrong order."], "caution": "Some of these results are doubtful; see the notes after them.", "values": {"band_gap_eV": 0.0}, "structure": {"cell": {"a": 8.848, "b": 3.98, "c": 8.956, "beta": 106.46}, "sites": [["Tl", "2e", 0.1891, 0.25, 0.2259], ["Ni", "2e", 0.0794, 0.25, 0.5885], ["Np", "2e", 0.6741, 0.25, 0.163], ["S", "2e", 0.1216, 0.25, 0.8524], ["S", "2e", 0.5472, 0.25, 0.8441], ["S", "2e", 0.8176, 0.25, 0.4677]], "relaxed_in": "r²SCAN", "starting_structure": "a calculated one from the Alexandria database"}, "ground_state": {"method": "r²SCAN", "program": "dft", "energy_above_hull_meV_per_atom": 31, "band_gap_eV": 0.0, "band_gap_with_spin_orbit_eV": 0.0, "magnetic_order": "antiferromagnetic", "kind_of_order_is_decided_in_this_method": false}, "notes_on_the_results": {"notes": ["HSE06's state is the lower of two that were found with the d or f orbitals filled differently, by 41 meV per atom.", "The remaining notes are on the crystal's structure and ground state.", "The magnetic order is undecided, since the lowest states are too close to rank with confidence.", "Spin–orbit coupling takes the ground state's density of states at the Fermi level from 0.20 to 0.26 per eV per atom."]}, "run_times": {"this_property": ["HSE06 single point with band energies, 2 runs (24 atoms, 30 k-points, bands at 10 k-points, spin-polarised): 68 min to 1.9 h each on 32 vCPUs (Intel Xeon).", "PBEsol+U single point, 6 runs (24 atoms, 6 k-points, spin-polarised): 36 s to 8.8 min each on 4 vCPUs (Intel Xeon), summing to 16 min.", "PBEsol+U search for the lowest filling of the orbitals (24 atoms, 6 k-points, spin-polarised, light settings): 9.1 min on 4 vCPUs (Intel Xeon).", "PBEsol+U single point, with its SCF unconverged (24 atoms, 6 k-points, spin-polarised): 2.4 min on 4 vCPUs (Intel Xeon).", "Together these used 98 vCPU-hours."]}}